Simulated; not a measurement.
{"formula": "VO2", "space_group": "Imm2", "property": "a calculation that gave no result", "of": {"calculation": "a fit to the energies of spin orders", "settings": {"transition": "Néel"}}, "method": {"name": "a fit to the energies of spin orders, for the crystal as relaxed in r²SCAN+U (U = 1 eV on V)", "program": "The DFT code for the ground state"}, "notes": ["The remaining notes are on the crystal's structure and ground state.", "r²SCAN+U can choose the wrong magnetic order, or give one to a crystal that really has none.", "A U can give moments to a compound with one d electron that really has none, as it does the metal SrVO₃, and VO₂, whose ions really pair.", "With a U, an order of the d orbitals can distort a crystal far more than it really does."], "caution": "The crystal's structure or ground state is in some doubt; see the notes after the results.", "structure": {"cell": {"a": 3.789, "b": 8.419, "c": 8.45}, "sites": [["V", "2a", 0, 0, 0], ["V", "2a", 0, 0, 0.4049], ["V", "4d", 0, 0.2954, 0.7015], ["O", "2b", 0, 0.5, 0.5465], ["O", "2b", 0, 0.5, 0.848], ["O", "4d", 0, 0.1523, 0.1945], ["O", "4d", 0, 0.1556, 0.5311], ["O", "4d", 0, 0.1598, 0.8472]], "relaxed_in": "r²SCAN+U (U = 1 eV on V)", "starting_structure": "a calculated one from the Materials Project"}, "ground_state": {"method": "r²SCAN+U", "program": "dft", "energy_above_hull_meV_per_atom": 29, "magnetic_order": "antiferromagnetic"}, "notes_on_the_results": {"notes": ["The calculation in r²SCAN+U (U = 1 eV on V) gave no ordering temperature. The couplings were to be fitted to the energies of collinear orders. 12 runs were made, in cells of up to 48 atoms, of which 8 are left out, for moments that changed their sizes or directions. The k-meshes have 36 to 72 points. That leaves too few to fix the couplings, so there are no values. Spins that turn over or change size with their order don't follow a Heisenberg model.", "The remaining notes are on the crystal's structure and ground state.", "The crystal's relaxation began in space group I4/mmm with 12 atoms in the primitive cell, and didn't keep that symmetry.", "The crystal lies 29 meV per atom above another structure of this formula, one from our own calculations in space group P2_1/c.", "Another structure of this formula, a measured one (COD 3000344) in space group P2_1/c, lies 20 meV per atom below the crystal."]}, "run_times": {"this_calculation": ["r²SCAN+U single point, 12 runs (spin-polarised): from 18 s (24 atoms, 72 k-points) to 58 s (48 atoms, 36 k-points) on 16 vCPUs (AMD EPYC), summing to 6.6 min."]}}